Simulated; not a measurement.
{"formula": "GdCrO4", "space_group": "I4_122", "property": "magnetocrystalline anisotropy and orbital moments", "method": {"name": "r²SCAN with spin–orbit coupling, in the projected form, by second variation, and then self-consistently, without the spins' canting", "program": "dft", "known_error": "Our tests hardly cover such a crystal, and so don't give its error. r²SCAN has no unique form for spins that can tilt. On 60 random magnets with small cells, in the DFT code but with older PAW data and coarser k-meshes, the spin–orbit part in its multicollinear form, which we trust less, differed from the projected form's by a median of 21%, and had the other sign for 6."}, "notes": ["A half-filled f shell has next to no orbital moment, so its own anisotropy is small. In our tests on gadolinium and on compounds of it and of europium, the results that passed our checks missed the measured anisotropy by up to 0.4 meV for each such atom in insulators, in r²SCAN, and by up to 1.8 in metals, in PBEsol.", "The remaining notes are on the crystal's structure and ground state.", "In our tests on oxides, the gap in r²SCAN with a U missed measured ones by 0.5 eV on average, and was about as often too wide as too narrow.", "r²SCAN+U can choose the wrong magnetic order, or give one to a crystal that really has none.", "With a U, an order of the d orbitals can distort a crystal far more than it really does."], "caution": "Some of these results are doubtful; see the notes after them.", "structure": {"cell": {"a": 7.195, "c": 6.306}, "sites": [["Gd", "4a", 0, 0, 0], ["Cr", "4b", 0, 0, 0.5], ["O", "16g", 0.0051, 0.6812, 0.9217]], "relaxed_in": "r²SCAN+U (U = 1 eV on Cr)", "starting_structure": "a measured one from the Crystallography Open Database"}, "values": {"anisotropy_constant_MJ_per_m3": 0.16, "anisotropy_energy_meV_per_magnetic_atom": 0.04, "easy_axis": "c", "direction_is_clear_of_the_known_error": false, "spin_magnetisation_T": 1.14, "orbital_moments_μB": {"spins along c": {"Gd": 0.012, "Cr": -0.014}, "spins along a": {"Gd": 0.012, "Cr": -0.015}}}, "measured": ["Measured on GdCrO4 (I41/amd): saturation moment per atom 1.312 μB (powder, 4 K, SQUID magnetometry at 9 T)."], "ground_state": {"method": "r²SCAN+U", "program": "dft", "energy_above_hull_meV_per_atom": 0, "magnetic_order": "ferromagnetic"}, "notes_on_the_results": {"notes": ["These values may be far off, even in sign, since it is an insulator whose Cr has 1 of one spin's d orbitals, and none of the other's, over 80% full.", "Spin–orbit coupling is added to the collinear state by second variation, and then self-consistently. In r²SCAN the spin moments within atomic spheres are Gd 6.88, Cr 0.77 μB. This calculation leaves out the U, so its moments and gap differ from the ground state's. The magnetic atoms are taken to be those of Gd and Cr. Without spin–orbit coupling, and on a rough k-mesh, the gap is about 0.2 eV. With the coupling, the narrowest in the self-consistent runs is 0.21 eV.", "The easy axis comes out as c. Spins at right angles to it, along a, cost 0.0399 meV per magnetic atom more, so K = 0.157 MJ/m³, to within about 0.007 from the k-points and their smearing. K is less than semilocal functionals can miss by for half-filled f shells, so which direction is easier isn't settled.", "In meV per magnetic atom, the energy along a less that along c is made of +0.041 from spin–orbit coupling in second variation, −0.001 from making it self-consistent and +0.000 from the dipolar fields between the atoms (without a sample's shape). Half the change in each element's spin–orbit energy is Gd +0.039, Cr +0.002, O −0.001. That splits what two elements cause together equally between them, and would add up to the first part if second order were exact.", "Orbital moments are means over a site's atoms, projected on orthogonalised (Löwdin) atomic orbitals, in second variation, and positive where parallel to the atom's spin.", "The anisotropy field 2|K|/M would be 0.344 T and the hardness 0.39, but no field, magnetic hardness or energy product is given as a value, since K's sign isn't settled.", "The dipolar part is summed over the spin density of the run without spin–orbit coupling. It leaves out each atom's field on itself, taking an atom to be all the points that lie nearest to it. With touching spheres as the atoms, it would be −0.001 meV per magnetic atom, in place of +0.000.", "In its projected form, r²SCAN sees the spin density only along the direction that is being tested, so a tilt of the spins away from that direction has no exchange field. Symmetry lets the spins cant when they lie along some of these directions. The projected form leaves out the energy of that canting, which can exceed the whole anisotropy, and reverse its sign. Second variation in the multicollinear form, which includes canting but can also give an ion a false anisotropy, above all one of spin ½, would make the whole energy along a less that along c +0.045 meV per magnetic atom, in place of +0.040.", "The finest k-mesh has 1,000 points, with a smearing of 0.05 eV. The directions are compared by their free energies at that smearing. The PAW data and the cutoff, of 594 eV, are the defaults of the DFT code.", "The anisotropy is for 0 K, and includes the dipolar energy. We haven't tested the orbital moments against measurements. The anisotropy belongs to the distorted crystal, and can be quite different in space group I4_1/amd, with which the relaxation began.", "The remaining notes are on the crystal's structure and ground state.", "The crystal's structure is within 0.1 Å of space group I4_1/amd.", "The crystal's relaxation began in space group I4_1/amd with 12 atoms in the primitive cell, and didn't keep that symmetry.", "Learned potentials relaxed some other structures of this formula and put them higher, and DFT didn't calculate them, so one may still be lower."]}, "run_times": {"this_property": ["r²SCAN single point (12 atoms, 5×5×5 k-mesh, spin-polarised): 15 s on 8 vCPUs (Intel Xeon).", "NumPy and SciPy, dipolar sum over the spin density: 6 s on 8 vCPUs (Intel Xeon).", "r²SCAN single point with force-theorem magnetic anisotropy, continued from the converged state (12 atoms, 5×5×5 k-mesh, 10×10×10 k-mesh for the non-self-consistent bands, spin-polarised): 96 s on 8 vCPUs (Intel Xeon).", "r²SCAN+SOC single point, 2 runs (12 atoms, 10×10×10 k-mesh, non-collinear): 2.8 to 4.5 min each on 8 vCPUs (Intel Xeon).", "r²SCAN single point with force-theorem magnetic anisotropy (12 atoms, 5×5×5 k-mesh, 10×10×10 k-mesh for the non-self-consistent bands, spin-polarised): 1.7 min on 8 vCPUs (Intel Xeon).", "Together these used 87 vCPU-minutes."]}}